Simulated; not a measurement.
{"step": "Si3H8* → SiH3SiH2SiH2* + H*", "face": "C54-TiSi₂(131)", "about": "Part of a network of reactions for the thermal atomic layer deposition of TiSi2 on itself. The slab was cut from the crystal at rev-vdW-DF2's lattice (a = 4.805, b = 8.267, c = 8.541 Å), and is 7.5 Å thick, with its lowest 50% of atoms held and Si and Ti outermost. In rev-vdW-DF2 its surface energy is 10% above that of the lowest face that was tried, (111), at chemical potentials midway between those of the film's equilibria with its two neighbouring solids. In rev-vdW-DF2's tests of this slab with Cl, CO and an adatom, a finer k-mesh than the energies' moved an energy of adsorption by up to 0.01 eV (0.8%), a wider cell (where the site was the same) by 0.008 eV (0.5%), and more held layers by 0.01 eV (0.7%), where the percentages are of those energies' mean size. By rev-vdW-DF2's static energies this ending would take up more Si even at the film's Si-poor limit, so a lone fragment here binds to a face that would probably be partly covered. The film is taken to be this form of the crystal, though it may grow in another, or be amorphous.", "method": "Plane-wave PAW DFT in our DFT code. rev-vdW-DF2 made the structures and vibrations, from starts that learned potentials proposed, and r²SCAN+rVV10, optB88-vdW and RPBE are single points on those structures. optB88-vdW is close kin to rev-vdW-DF2, so their agreement shows little, and RPBE has no dispersion, so it binds large fragments too weakly. A star marks what is adsorbed. Each fragment is alone in its cell on a clean face, where a film that grows is crowded and rough. Energies are electronic, with no zero-point energy unless they say so. The slab is Ti24Si48, with its lowest 36 atoms held, in a cell of 1.11 nm² by 25 Å, with a dipole correction. Its k-mesh is 2×2 shifted for structures and 3×3 shifted for energies, which are extrapolated from a Gaussian smearing of 0.2 eV. Each energy had a search for lower electronic states. rev-vdW-DF2's also tested for a magnet, and the other methods have spin only where it found one. Wavenumbers are with the slab held still, so by the reduced mass the stretch of a bond to one of its atoms is too low, by up to about half where that atom is much the lighter. Reactants and products are each at their lowest found, and apart, from runs that aren't among those timed here. For a metal complex that any cycle doses, a whole silane, H2, O2, O3 and N2O, that is only among the forms in which it lands from the gas. Free molecules and solids were relaxed in rev-vdW-DF2 too, in cells and meshes of their own, and each method has one cutoff for them and the slab. Atoms count as bonded within 1.22 times the sum of their covalent radii plus 0.1 Å, and hollows of different stacking aren't told apart.", "search": "The learned potential PET-MAD began 18 scans and 40 guesses with the bonds half made, and refined the lowest, which it also tried at 24 other places. Another learned potential climbed from 32 copies of the lowest tops. DFT tried 4 of the lowest paths, and a lower one may exist. Moves between sites and conformers are taken to be faster than the step. One calculator jumped between all these structures, which is the likely cause of any warning on its trajectory's energy.", "known_errors": ["Against 15 barriers of small molecules on Ru, Rh, Ir and NiAl, derived from measurements (three are those of functionals that match molecular beams, one of them RPBE), the mean absolute error was 0.41 eV (46% of the mean size) in rev-vdW-DF2, 0.50 (55%) in r²SCAN+rVV10, 0.35 (39%) in optB88-vdW and 0.16 (18%) in RPBE. On average rev-vdW-DF2 put the 7 from the gas 0.56 eV (77%) too low, the 5 splittings on the surface 0.29 eV (31%) too low and the 3 recombinations 0.28 eV (22%) too high. In rev-vdW-DF2, 29 differences between them of over 0.2 eV (0.87 on average) were 58% off, and 86% had the right sign. So rev-vdW-DF2 missed our pass mark (0.2 eV and 25%, with differences under 50% off and 85% right in sign). RPBE met it. Trends between faces are barely tested. No measured case had a halogen, a precursor or a large ligand, or was on Mo or a silicide.", "A random 162 steps were searched again on PET-MAD alone, about three times as hard and from another seed. In rev-vdW-DF2 its top was over 0.1 eV lower (about 14% of a typical barrier) in 24, and that much higher in 11. Only 10 of the lower ones were converged saddles that lead to the products, and those were at most 0.5 eV lower.", "As a test of the program alone, VASP made r²SCAN+rVV10 single points on the same structures for 1099 steps of smaller fragments without spin. Its barriers differed from our DFT code's by a mean 0.004 eV (0.6% of their mean size), and by at most 0.03."], "outcome": "The top is a saddle that was converged on DFT's forces, with a negative curvature along its mode. DFT relaxations from its two sides gave the structures before and after it. Those could stop at 0.05 eV/Å, so either may be a shelf and no true minimum.", "top_above_the_reactants_eV": {"rev-vdW-DF2": 0.12, "r²SCAN+rVV10": 0.28, "optB88-vdW": 0.09, "RPBE": 0.11, "range": "0.19 eV, 127% of their mean size (0.19 eV without RPBE)"}, "top_above_the_free_molecule_eV": {"rev-vdW-DF2": -2.12, "r²SCAN+rVV10": -2.16, "optB88-vdW": -1.8, "RPBE": -0.56, "range": "1.60 eV, 96% of their mean size (0.36 eV without RPBE)", "signs": "agree"}, "reaction_energy_eV": {"rev-vdW-DF2": -0.61, "r²SCAN+rVV10": -0.5, "optB88-vdW": -0.65, "RPBE": -0.66, "range": "0.16 eV, 26% of their mean size (0.15 eV without RPBE)", "signs": "agree"}, "rates": {"about": "By transition-state theory, at kT/h over the highest in free energy of the top and the two sides, with no tunnelling, diffusion or count of equivalent paths. Where two fragments meet, a constant is per site, and is to be multiplied by both coverages. The adsorbate's atoms vibrate harmonically on a rigid slab, with imaginary modes and those under 50 cm⁻¹ raised to that, which understates the entropy of what is loosely bound.", "°C": [200, 300, 400], "forward": {"rev-vdW-DF2_zero_point_change_to_the_top_eV": -0.09, "rev-vdW-DF2_prefactor_over_the_top_at_300_°C_per_s": "2.4e+13", "log10_rate_constant_per_s": {"rev-vdW-DF2": [13.0, 13.1, 13.1], "r²SCAN+rVV10": [11.2, 11.7, 12.0], "optB88-vdW": [13.0, 13.1, 13.1], "RPBE": [13.0, 13.1, 13.1], "range": [1.8, 1.4, 1.1], "range_without_RPBE": [1.8, 1.4, 1.1]}}, "backward": {"rev-vdW-DF2_zero_point_change_to_the_top_eV": -0.07, "rev-vdW-DF2_prefactor_over_the_top_at_300_°C_per_s": "1.2e+13", "log10_rate_constant_per_s": {"rev-vdW-DF2": [6.0, 7.3, 8.1], "r²SCAN+rVV10": [5.4, 6.8, 7.8], "optB88-vdW": [5.6, 6.9, 7.8], "RPBE": [5.5, 6.8, 7.8], "range": [0.6, 0.5, 0.3], "range_without_RPBE": [0.6, 0.5, 0.3]}}, "from_the_gas": {"about": "Of an ideal gas that is trapped at every collision, and then either leaves or takes this step, on 15 sites a nm².", "collisions_per_site_and_s_at_10_Pa": [8400.0, 7600.0, 7000.0], "log10_chance_per_collision": {"rev-vdW-DF2": [0.0, 0.0, 0.0], "r²SCAN+rVV10": [0.0, 0.0, 0.0], "optB88-vdW": [0.0, 0.0, 0.0], "RPBE": [-0.1, -0.7, -1.5], "range": [0.1, 0.7, 1.5], "range_without_RPBE": [0.0, 0.0, 0.0]}}}, "in_rev-vdW-DF2": {"apart": {"Si3H8*": "Si to 1 Si and 2 Ti (×2); H to 1 Ti (×3); Si to 2 Si and 1 Ti; H to 1 Si", "H*": "H to 2 Ti", "SiH3SiH2SiH2*": "Si to 3 Si and 2 Ti; H to 1 Ti (×3); Si to 2 Ti; Si to 1 Ti"}, "along_the_path": {"before": {"eV_against_the_top_on_the_structures_mesh": -0.02, "parting_Si1–H2_Å": 1.71, "bonded": "Si to 1 Si and 2 Ti (×2); H to 1 Ti (×4); Si to 1 Ti"}, "top": {"eV_against_the_top_on_the_structures_mesh": 0.0, "parting_Si1–H2_Å": 1.93, "bonded": "Si to 1 Si and 2 Ti (×2); H to 1 Ti (×4); Si to 1 Ti"}, "after": {"eV_against_the_top_on_the_structures_mesh": -0.11, "parting_Si1–H2_Å": 2.62, "bonded": "Si to 1 Si and 2 Ti (×2); H to 1 Si and 1 Ti; Si to 1 Ti; H to 1 Ti (×3)"}}, "at_the_top": {"bonds_to_the_slab_Å": {"Si1–Ti(s)": [2.62, 2.86], "Si1–Si(s)": [2.75], "H2–Ti(s)": [1.82], "Si5–Ti(s)": [2.65], "H6–Ti(s)": [1.96], "Si8–Ti(s)": [2.69, 2.72], "Si8–Si(s)": [2.86], "H9–Ti(s)": [1.91], "H11–Ti(s)": [1.86]}, "own_bonds_Å": {"Si1–H3": 1.52, "Si1–H4": 1.51, "Si1–Si5": 2.48, "Si5–H6": 1.58, "Si5–H7": 1.5, "Si5–Si8": 2.41, "Si8–H9": 1.64, "Si8–H10": 1.5, "Si8–H11": 1.69}, "bader_charge_e": -1.19, "bader_charges_e": {"Si1": 1.2, "Si5": 0.96, "Si8": 1.39}, "work_function_eV": {"clean": 4.38, "with_it": 4.57}, "d_band_centre_of_the_bonded_atoms_when_clean_eV": 1.09, "largest_move_of_a_slab_atom_Å": 0.44, "wavenumbers_cm-1": "445i 90 125 135 190 202 224 242 273 321 362 389 408 442 456 541 607 642 661 681 741 874 1045 1142 1252 1347 1423 1433 1616 2010 2048 2087 2096", "structure_Å": "Si1 0.00 0.00 1.80; H2 0.00 -1.77 1.03; H3 1.39 -0.12 2.39; H4 -0.93 -0.47 2.89; Si5 0.26 2.42 2.30; H6 -0.93 3.19 1.60; H7 -0.16 2.55 3.74; Si8 2.46 3.26 1.80; H9 2.30 4.89 1.83; H10 3.31 3.21 3.04; H11 2.96 1.78 1.17; Ti(s) -0.17 -1.01 -0.61; Ti(s) -1.06 2.00 0.04; Si(s) 1.34 0.99 -0.40; Si(s) 0.97 3.38 -0.64; Ti(s) 3.48 2.30 -0.54; Ti(s) 2.58 5.23 -0.03"}}, "doubts": ["Some of these results are doubtful; see the notes after them."], "notes_on_the_results": {"doubts": ["SiH3SiH2SiH2* is 0.20 eV higher in rev-vdW-DF2 in the lowest pose found with no bond past the usual limit.", "On PET-MAD the molecule broke as it landed in 30 of 112 tries, so it probably also has a faster way to split than this one."]}, "run_times": ["a search for a fragment's poses with the learned potential PET-MAD (83 atoms): 1,132 s on 16 vCPUs (AMD EPYC).", "a search for a step's saddles with the learned potential PET-MAD (83 atoms): 601 s on 16 vCPUs (AMD EPYC).", "rev-vdW-DF2 search for a saddle and its ends in our DFT code, with the learned potential PET-MAD choosing the steps, 2 runs (83 atoms): 413 to 417 s each on 16 vCPUs (AMD EPYC, Intel Xeon).", "rev-vdW-DF2 relaxation of a slab in our DFT code (72 atoms): 31 s on 16 vCPUs (AMD EPYC).", "rev-vdW-DF2 single point on a slab in our DFT code, with a search for lower electronic states, 3 runs (72 to 83 atoms): 14 to 638 s each on 16 vCPUs (AMD EPYC, Intel Xeon).", "r²SCAN+rVV10 single point on a slab in our DFT code, with a search for lower electronic states, 2 runs (72 to 83 atoms): 102 to 104 s each on 16 vCPUs (AMD EPYC, Intel Xeon).", "optB88-vdW single point on a slab in our DFT code, with a search for lower electronic states, 2 runs (72 to 83 atoms): 31 to 34 s each on 16 vCPUs (AMD EPYC).", "RPBE single point on a slab in our DFT code, with a search for lower electronic states, 2 runs (72 to 83 atoms): 40 to 59 s each on 16 vCPUs (Intel Xeon).", "searches for saddles and their ends with a learned potential, and not DFT (83 atoms): 27 s on one shared H100.", "rev-vdW-DF2 force constants of an adsorbate by finite differences in our DFT code, 2 runs (83 atoms): 418 to 430 s each on 16 vCPUs (Intel Xeon)."]}